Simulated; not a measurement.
{"formula": "Hf2TiS4", "space_group": "C2/m", "property": "relaxed structure and formation energy", "method": {"name": "r²SCAN", "program": "dft", "known_error": "On compounds other than oxides and halides in our tests, it missed measured formation enthalpies by 0.06 eV per atom and volumes by 1.6% on average. Its competing phases and elements may have used any of our builds. Put on one zero, their energies agreed within 0.13 meV per atom in nine of ten, but about one magnetic run in fifty ended in another state."}, "notes": ["A learned potential took the relaxation's first steps, and DFT finished it. No distortion of lower symmetry was looked for, except any that an order of spins or orbitals brings, so the crystal may be unstable against one.", "The values with spin–orbit coupling rest on a further run, with no atom moved and the spins started along c. All the others leave it out.", "The hull is built from a list of measured and predicted phases of these elements, in the same method. Most of those were relaxed by a learned potential and then loosely by DFT, which in a few left the potential's cell as it was.", "In our tests the cohesive energies of 22 transition metals missed by 0.4 eV per atom on average, and a compound carries its elements' errors in proportion.", "The states at the Fermi level are averaged over about 0.1 eV.", "A label such as S1 counts that element's sites, in the structure's order.", "The formation energy is relative to hcp Hf, ω-Ti (lower in r²SCAN than its usual form) and orthorhombic S₈.", "Our list of phases has no other structure of this formula, so none was compared.", "Without a U, r²SCAN can turn an insulating sulfide or selenide with moments into a metal, as r²SCAN did GaV₄S₈ in our tests, though most such metals had no gap in HSE06 either.", "r²SCAN can give a metal moments that are too large, or that the real one lacks, and can choose the wrong order."], "values": {"formation_energy_eV_per_atom": -1.677, "energy_above_hull_meV_per_atom": 55, "cohesive_energy_eV_per_atom": 5.85, "band_gap_eV": 0.0, "states_at_fermi_level_per_eV_per_atom": 0.35, "unenhanced_sommerfeld_coefficient_mJ_per_K2_per_mol_of_atoms": 0.83, "density_g_per_cm3": 6.68, "volume_Å3_per_atom": 18.93, "magnetic_order": "antiferromagnetic", "kind_of_order_is_decided_in_this_method": true, "net_moment_μB_per_formula_unit": 0.0, "formation_energy_with_spin_orbit_eV_per_atom": -1.674, "band_gap_with_spin_orbit_eV": 0.0, "states_at_fermi_level_with_spin_orbit_per_eV_per_atom": 0.35, "dimensions_of_bonding": 3, "is_polar": false, "nearest_neighbours_Å": {"Ti–S": 2.49, "Hf–S": 2.53}, "neighbours": {"Hf": "6 S (2 at 2.53, 1 at 2.56 and 3 at 2.60 Å), 1 Ti at 3.14 Å and 4 Hf (2 at 3.43 and 2 at 3.49 Å) [HfS₆ octahedron, angles 84 to 95°]", "Ti": "6 S (2 at 2.49 and 4 at 2.54 Å) and 2 Hf at 3.14 Å [TiS₆ octahedron, angles 87 to 93°]", "S1": "1 Ti at 2.49 Å and 3 Hf (2 at 2.53 and 1 at 2.56 Å)", "S2": "2 Ti at 2.54 Å and 3 Hf at 2.60 Å"}, "shortest_distances_of_other_pairs_Å": {"Ti–Ti": 3.49}, "lowest_mixture_of_other_formulas": [{"formula": "Hf5S8", "space_group": "R-3m", "share_of_atoms": 0.619, "formation_energy_eV_per_atom": -1.776, "structure_is_by_analogy": true}, {"formula": "TiS", "space_group": "P-6m2", "share_of_atoms": 0.286, "formation_energy_eV_per_atom": -1.651, "structure_is_from": "the Materials Project"}, {"formula": "HfS", "space_group": "P-6m2", "share_of_atoms": 0.095, "formation_energy_eV_per_atom": -1.689, "structure_is_from": "the Materials Project"}], "energy_above_that_mixture_meV_per_atom": 55}, "structure": {"cell": {"a": 13.765, "b": 3.487, "c": 6.192, "beta": 116.9}, "sites": [["Hf", "4i", 0.2561, 0, 0.2439], ["Ti", "2a", 0, 0, 0], ["S", "4i", 0.1195, 0, 0.7947], ["S", "4i", 0.3739, 0, 0.7115]], "relaxed_in": "r²SCAN", "before_relaxation": {"source": "a calculated one from the Alexandria database", "space_group": "C2/m", "cell": {"a": 13.754, "b": 3.465, "c": 6.167, "beta": 116.32}, "sites": [["Hf", "4i", 0.2547, 0, 0.2439], ["Ti", "2a", 0, 0, 0], ["S", "4i", 0.1191, 0, 0.7948], ["S", "4i", 0.3773, 0, 0.7109]]}}, "notes_on_the_results": {"notes": ["Through its 6 S, Hf shares a face with 1 Ti, edges with 6 Hf, and corners with 6 Ti. Through its 6 S, Ti shares faces with 2 Hf, edges with 2 Ti, and corners with 12 Hf."]}, "run_times": {"relaxation_and_ground_state": ["The learned potential PET-MAD, first guess at the structure, which DFT may not use (7 atoms): 12 s on 4 vCPUs (Intel Xeon).", "r²SCAN single point, 5 runs (7 atoms): from 10 s (240 k-points, light settings) to 19 s (64 k-points, spin-polarised) on 4 vCPUs, summing to 80 s.", "r²SCAN single point, 13 runs (spin-polarised): from 7 s (7 atoms, 360 k-points, light settings) to 80 s (28 atoms, 72 k-points, light settings) on 16 vCPUs (AMD EPYC), summing to 5.3 min.", "r²SCAN relaxation, 3 runs (spin-polarised): from 16 s (7 atoms, 288 k-points, 6 steps) to 40 s (14 atoms, 180 k-points, 6 steps) on 16 vCPUs (AMD EPYC), summing to 85 s.", "r²SCAN single point with band energies (14 atoms, 384 k-points, bands at 236 k-points, spin-polarised): 61 s on 16 vCPUs (AMD EPYC).", "r²SCAN single point with density of states (14 atoms, 100 k-points, 800-point k-mesh for the density of states, spin-polarised): 35 s on 16 vCPUs (AMD EPYC).", "r²SCAN+SOC single point with density of states (14 atoms, 100 k-points, 800-point k-mesh for the density of states): 87 s on 16 vCPUs (AMD EPYC).", "Together these used 2.7 vCPU-hours."]}}